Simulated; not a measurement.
{"formula": "Mg6PtZn5", "space_group": "P2/m", "property": "orbital make-up of the electronic states", "method": {"name": "r²SCAN, with Löwdin's projections of the states", "program": "our DFT code", "known_error": "In our tests on 61 crystals, our DFT code and VASP agreed within 0.05 eV on a centre and 1 point on a share nine times in ten, but another choice of orbitals often changes a share by 10 to 60% of itself, and typically moves a centre by 0.1 eV, or by 0.3 for an early metal's d and 0.7 for a metal's p."}, "notes": ["Our DFT code projects the states on free atoms' orbitals, made orthogonal by Löwdin's method, and our own script averages over energy, so counts and shares are approximate.", "A shell's centre is the mean energy of the middle 80% of its filled states, over all its element's atoms, and its marks are the means around their 10% and 90% points. Its count includes its share of the bonds, so a formally empty shell has one too.", "In our tests against measurement (in arXiv:1505.05245 and arXiv:2007.11150), r²SCAN put the d states of Zn and Cd 1.6 to 3.2 eV too high.", "Energies are from the Fermi level, and states are counted down to −12 eV, or −17 for Zn 3d. A shell may have gaps between its marks, so its centre is a mean and needn't be a level. Weight in a distant band can pull a mark far out, and the centre too.", "Densities of states are of both spins, and are converged to about 5%, except beside narrow peaks and in dips. Those at the Fermi level are averaged over about 0.1 eV, so beside a steep edge they take in its tail.", "These states are calculated without spin–orbit coupling, which would split Pt 5d."], "caution": "Some of these results are doubtful; see the notes after them.", "values": {"filled_shells": {"Pt 5d": {"electrons_per_atom": 9.5, "centre_eV": -3.5, "lower_mark_eV": -4.4, "upper_mark_eV": -2.2}, "Zn 3d": {"electrons_per_atom": 10.0, "centre_eV": -7.72, "lower_mark_eV": -7.9, "upper_mark_eV": -7.5}}, "states_at_the_fermi_level_per_eV_per_atom": 0.27, "mean_states_per_eV_per_atom_in_ranges_from_the_fermi_level": {"−1.5 to 0 eV": 0.3, "−0.3 to 0 eV": 0.28, "0 to 0.3 eV": 0.26, "0 to 1.5 eV": 0.3}, "shares_at_the_fermi_level_percent": {"Pt 5d": 4, "Zn 3d": 1, "the rest": 95}, "states_at_the_fermi_level_per_eV_per_atom_of_its_element": {"Pt 5d": 0.13, "Zn 3d": 0.004}}, "structure": {"cell": {"a": 4.667, "b": 6.301, "c": 7.233, "beta": 107.69}, "sites": [["Mg", "2i", 0, 0.2427, 0], ["Mg", "4o", 0.2904, 0.2453, 0.674], ["Pt", "1d", 0.5, 0, 0], ["Zn", "1e", 0.5, 0.5, 0], ["Zn", "2m", 0.2309, 0, 0.3348], ["Zn", "2n", 0.2247, 0.5, 0.3413]], "relaxed_in": "r²SCAN", "starting_structure": "a calculated one from the Alexandria database"}, "ground_state": {"method": "r²SCAN", "program": "our DFT code", "energy_above_hull_meV_per_atom": 71, "magnetic_order": "none"}, "notes_on_the_results": {"notes": ["Within 1.5 eV of the Fermi level the density of states, per eV and atom and averaged over about 0.1 eV, is highest (0.34) at the lower end of that range. Within 1.5 eV of the Fermi level it is lowest (0.26) at +0.10 eV.", "The rest of the states lies in shells that aren't named, such as most elements' outer s, or in no orbital, as between the atoms. At the Fermi level it is so large that the named shells are a poor description. Most metals' empty p shells aren't projected on, so their neighbours' counts and shares take in part of that weight."]}, "run_times": {"this_property": ["Our DFT code, r²SCAN single point with density of states (12 atoms, 240 k-points, 1,650-point k-mesh for the density of states): 38 s on 16 vCPUs (AMD EPYC)."]}}